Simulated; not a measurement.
{"conductor": "NbP (TaAs type)", "space_group": "I4_1md (109)", "shape": "a free-standing wire along [110]", "atoms_in_the_bare_cut's_repeat": "Nb18P18", "nominal_diameter_nm_at_r²SCAN's_lattice": 1.25, "series": ["The wires of NbP (TaAs type) along [110]", "Conductors' bare wires of about 1.25 nm in diameter"], "about": "The ballistic conductance counts the channels that are open along the current, with the atoms at rest. It's the most that this perfect periodic structure could pass, with ideal contacts, and isn't a resistivity: a real line conducts far less once it's longer than a mean free path, and roughness can scatter its surface's states most.", "method": "Plane-wave PAW DFT in VASP, in r²SCAN, PBEsol, RPBE and PBEsol+SOC, at 450 eV, with the datasets P and Nb_pv, about 11 Å of vacuum and no dipole correction. The structure is r²SCAN's, and in PBEsol and RPBE it's scaled evenly to that method's own bulk volume, without being relaxed again. PBEsol+SOC adds spin–orbit coupling to PBEsol's converged potential, without further self-consistency. The self-consistent run, which gives the work function, has a Gaussian smearing of 0.06 eV, and k-points that span 60 Å or more. In its fixed potential we took the bands and their slopes at 51 k-points in r²SCAN, on a mesh that is 3 times as fine near the Fermi level. Our own script then continued each level linearly across its cell of that mesh, found the chemical potential at 300 K, and averaged the number of open channels over the electrons' energies. The bulk's values are calculated likewise, along the same direction, with our tests' finer mesh and shorter step, which may still leave them a few per cent too high. The nominal diameter and cross-section are those of a cylinder that holds the conductor's atoms at the bulk's mean volume for an atom. The excess energy is at 0 K, over as much of the bulk crystal as its atoms make. 1 fΩ m² is 10⁻¹⁵ Ω m², and one quantum is 77.5 µS.", "structure_found_by": "Of the round cuts of about this diameter through the crystal, we took the one that breaks the fewest bonds for its girth and keeps near the formula, by a count of bonds and not by DFT. It keeps r²SCAN's bulk lattice along its axis, in the shortest repeat. PBEsol relaxed all its atoms, both as cut and from a shaken start with no symmetry. The shaken one ended no lower, to within 10 meV, so r²SCAN then relaxed the other. Longer repeats and other packings weren't searched, so it needn't be the lowest form, and a real wire might reconstruct or break up. r²SCAN's relaxation has 0.1 eV of smearing, and k-points that span 40 Å or more. With those it also tried a start with parallel moments and one with mixed signs. The cell is 0.015 eV lower with moments, so it was relaxed again with them, and the other methods start from those. Each method's final run also started from larger moments, whose state is taken, with no further relaxation, if it's over 3 meV lower. Another magnetic order may be lower still.", "tests": "Our sums gave free electrons' exact conductance within 1% in one, two and three dimensions, but they can miscount at a node or a small gap, usually upwards, unless the mesh there is very fine. Several metals' bulk conductances are within about 1% of those that a second code, our DFT code, gave by another method, and CoSi's and CuAl2's within 3%. A finer mesh moved most tested bulks' by at most about 1%. In six wires, of Cu, Ru, Mo, NiAl, CoSi and NbAs, a cutoff of 600 eV, 5 Å more vacuum or denser k-points in the self-consistent run moved r²SCAN's conductance by at most 1.3%, its excess energy by 0.2% and its work function by 0.09 eV (2%). Two other settings matter more. ", "lab_check": "The conductance hasn't been checked against measurements. The work functions missed our check, on 24 clean faces of ten elements, in films of 1.5 nm or more, against Derry, Kern and Worth's recommended values (as arXiv:1902.07811 quotes them). On average r²SCAN's were 0.28 eV (5.9%) off, PBEsol's 0.20 eV (4.2%) and RPBE's 0.41 eV (8.7%), mostly too low, where our mark was 5%. Their changes between faces were 38 to 43% off, against a mark of 35%, though about 89% had the right sign.", "doubts": ["Some of these results are doubtful; see the notes after them."], "results": {"r²SCAN": {"ballistic_conductance_along": {"[110]": {"in_quanta_of_2e2_over_h": 2.24, "per_area_of_the_cross_section_per_fOhm_m2": 0.142, "the_bulk's_per_fOhm_m2": 0.0623, "over_the_bulk's": 2.28, "quanta_with_the_chemical_potential_shifted_by_eV": {"-0.2": 3.7, "-0.1": 3.27, "+0.1": 2.56, "+0.2": 3.3}, "percent_in_the_up_spin": 59, "conductivity_over_the_bulk's_if_all_states_had_one_lifetime": 0.952}}, "density_of_states_at_the_chemical_potential_per_eV_and_atom_of_the_conductor": 0.28, "the_bulk's_density_of_states": 0.0444, "work_function_eV": 4.15, "excess_energy_eV_per_atom": 0.682, "excess_energy_per_nominal_surface_J_m2": 2.12, "moments_in_the_atoms'_spheres_muB": {"least": -0.03, "most": 0.67, "sum": 0.8}}, "PBEsol": {"lengths_scaled_by": 0.9912, "ballistic_conductance_along": {"[110]": {"in_quanta_of_2e2_over_h": 2.49, "per_area_of_the_cross_section_per_fOhm_m2": 0.16, "the_bulk's_per_fOhm_m2": 0.0672, "over_the_bulk's": 2.39, "quanta_with_the_chemical_potential_shifted_by_eV": {"-0.2": 3.28, "-0.1": 2.74, "+0.1": 2.39, "+0.2": 3.49}, "conductivity_over_the_bulk's_if_all_states_had_one_lifetime": 0.626}}, "density_of_states_at_the_chemical_potential_per_eV_and_atom_of_the_conductor": 0.472, "the_bulk's_density_of_states": 0.0478, "work_function_eV": 4.22, "excess_energy_eV_per_atom": 0.731, "excess_energy_per_nominal_surface_J_m2": 2.31, "moments_in_the_atoms'_spheres_muB": "none"}, "RPBE": {"lengths_scaled_by": 1.0047, "ballistic_conductance_along": {"[110]": {"in_quanta_of_2e2_over_h": 2.23, "per_area_of_the_cross_section_per_fOhm_m2": 0.14, "the_bulk's_per_fOhm_m2": 0.0644, "over_the_bulk's": 2.17, "quanta_with_the_chemical_potential_shifted_by_eV": {"-0.2": 3.5, "-0.1": 3.16, "+0.1": 2.66, "+0.2": 3.29}, "percent_in_the_up_spin": 64, "conductivity_over_the_bulk's_if_all_states_had_one_lifetime": 0.717}}, "density_of_states_at_the_chemical_potential_per_eV_and_atom_of_the_conductor": 0.392, "the_bulk's_density_of_states": 0.0503, "work_function_eV": 4.03, "excess_energy_eV_per_atom": 0.59, "excess_energy_per_nominal_surface_J_m2": 1.82, "moments_in_the_atoms'_spheres_muB": {"least": -0.02, "most": 0.45, "sum": 0.6}}, "PBEsol+SOC": {"lengths_scaled_by": 0.9912, "ballistic_conductance_along": {"[110]": {"in_quanta_of_2e2_over_h": 2.49, "per_area_of_the_cross_section_per_fOhm_m2": 0.161, "the_bulk's_per_fOhm_m2": 0.0602, "over_the_bulk's": 2.67, "quanta_with_the_chemical_potential_shifted_by_eV": {"-0.2": 3.38, "-0.1": 2.82, "+0.1": 2.45, "+0.2": 3.46}, "conductivity_over_the_bulk's_if_all_states_had_one_lifetime": 0.744}}, "density_of_states_at_the_chemical_potential_per_eV_and_atom_of_the_conductor": 0.474, "the_bulk's_density_of_states": 0.0472}}, "agreement_on_the_conductance_per_area": {"[110]": {"range_across_methods_as_percent_of_their_mean": 14, "it_is": "above the bulk's in every method"}}, "inside_the_wire": {"about": "In r²SCAN. The shares of the conductance along [110] weigh each state by its projections on the atoms' spheres, which favour d orbitals.", "a_bond_joins_atoms_of_the_ideal_cut_within_A": 3.06, "percent_of_the_bulk's_bonds_lost": 18, "mean_change_in_a_bond's_length_percent": 1.0, "widest_distance_across_between_nuclei_A": 11.9, "percent_of_atoms_that_lost_a_bond": 56, "percent_of_the_conductance_on_those": 65}, "structure_in_r²SCAN": {"repeat_A": [[4.7377, 0.0, 0.0]], "currents'_directions": {"[110]": [1.0, 0.0, 0.0]}, "atoms_A": [["P", 3.665, 6.622, 11.376], ["Nb", 0.113, 5.441, 9.441], ["Nb", 1.307, 6.62, 12.33], ["P", 2.486, 5.402, 8.402], ["P", 1.292, 4.258, 11.286], ["Nb", 2.509, 7.769, 9.342], ["Nb", 3.637, 4.12, 12.211], ["P", 0.14, 7.691, 8.421], ["P", 1.31, 8.981, 11.151], ["Nb", 2.46, 3.052, 9.36], ["Nb", 3.701, 9.121, 11.902], ["P", 0.081, 3.194, 8.464], ["P", 0.099, 5.223, 14.22], ["Nb", 3.696, 6.601, 6.511], ["P", 1.444, 7.257, 14.976], ["Nb", 1.304, 4.169, 6.535], ["P", 3.672, 1.613, 11.242], ["Nb", 0.156, 10.055, 9.211], ["Nb", 1.222, 1.965, 12.069], ["P", 2.519, 10.132, 8.27], ["Nb", 2.468, 4.956, 14.87], ["P", 1.303, 6.555, 5.528], ["P", 2.615, 2.5, 14.224], ["Nb", 1.299, 8.759, 6.497], ["Nb", -0.967, 7.544, 14.166], ["P", 3.672, 4.173, 5.534], ["P", 3.772, 11.547, 10.918], ["Nb", 0.061, 0.882, 9.104], ["Nb", 0.236, 2.811, 14.445], ["P", 3.694, 9.38, 6.23], ["P", -1.041, 10.147, 14.278], ["Nb", 3.681, 2.008, 6.63], ["Nb", 1.361, 11.34, 11.824], ["P", 2.384, 0.588, 8.37], ["Nb", 1.309, 9.497, 13.754], ["P", 1.3, 1.325, 6.354]], "their_moments_muB": [0.0, 0.01, 0.01, 0.0, 0.0, 0.0, 0.0, 0.0, 0.0, 0.02, -0.01, -0.01, 0.0, -0.02, 0.0, 0.04, -0.01, -0.01, 0.06, 0.0, 0.04, 0.0, 0.0, -0.01, 0.0, 0.0, 0.0, 0.67, 0.02, 0.0, 0.0, 0.06, -0.02, -0.02, 0.01, 0.0]}, "notes_on_the_results": {"doubts": ["An atom moved by 1.8 Å from the ideal cut, so this has partly rebuilt itself, and may no longer have the named faces or the crystal's packing.", "It has moments in r²SCAN, unlike the bulk in these runs. r²SCAN tends to overestimate a metal's moments, so they may be too large or spurious.", "The methods differ by over half on the largest moment, which is part of their spread.", "Its moments gain only 15 meV, on few k-points, and weren't checked on denser ones, which removed some such gains in other wires."]}, "run_times": ["r²SCAN relaxation of a bulk crystal, in VASP, 2 runs (4 atoms): 45 to 303 s each on 16 vCPUs (AMD EPYC, Intel Xeon).", "r²SCAN bands of a bulk crystal, in VASP (4 atoms): 7,764 s on 32 vCPUs (AMD EPYC).", "PBEsol relaxation of a bulk crystal, in VASP, 2 runs (4 atoms): 20 to 93 s each on 16 vCPUs (AMD EPYC).", "PBEsol bands of a bulk crystal, in VASP (4 atoms): 2,304 s on 32 vCPUs (AMD EPYC).", "RPBE relaxation of a bulk crystal, in VASP, 2 runs (4 atoms): 23 to 115 s each on 16 vCPUs (AMD EPYC).", "RPBE bands of a bulk crystal, in VASP (4 atoms): 3,705 s on 32 vCPUs (AMD EPYC).", "PBEsol bands with spin–orbit coupling of a bulk crystal, in VASP (4 atoms): 16,345 s on 32 vCPUs (Intel Xeon).", "PBEsol relaxation of a wire, in VASP, 2 runs (36 atoms): 407 to 4,358 s each on 32 vCPUs (AMD EPYC).", "PBEsol relaxation of a wire, in VASP, which ended unfinished (36 atoms): 5,789 s on 32 vCPUs (AMD EPYC).", "r²SCAN relaxation of a wire, in VASP, which ended unfinished, 3 runs (36 atoms): 3,914 to 15,557 s each on 32 vCPUs (AMD EPYC).", "r²SCAN relaxation of a wire, in VASP, 2 runs (36 atoms): 1,866 to 3,959 s each on 32 vCPUs (AMD EPYC).", "r²SCAN single point of a wire, in VASP, 3 runs (36 atoms): 2,523 to 3,425 s each on 32 vCPUs (AMD EPYC).", "r²SCAN bands of a wire, in VASP (36 atoms): 12,824 s on 32 vCPUs (AMD EPYC).", "r²SCAN single point of a bulk crystal, in VASP (4 atoms): 322 s on 16 vCPUs (AMD EPYC).", "PBEsol bands of a wire, in VASP (36 atoms): 4,249 s on 32 vCPUs (AMD EPYC).", "PBEsol single point of a wire, in VASP (36 atoms): 1,065 s on 32 vCPUs (AMD EPYC).", "PBEsol single point of a bulk crystal, in VASP (4 atoms): 121 s on 16 vCPUs (AMD EPYC).", "RPBE bands of a wire, in VASP (36 atoms): 6,044 s on 32 vCPUs (AMD EPYC).", "RPBE single point of a wire, in VASP (36 atoms): 999 s on 32 vCPUs (Intel Xeon).", "RPBE single point of a bulk crystal, in VASP (4 atoms): 82 s on 16 vCPUs (Intel Xeon).", "PBEsol bands with spin–orbit coupling of a wire, in VASP (36 atoms): 7,935 s on 32 vCPUs (AMD EPYC)."]}